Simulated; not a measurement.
{"formula": "Ta11Nb5", "space_group": "Pm", "property": "relaxed structure and formation energy", "method": {"name": "r²SCAN", "program": "dft", "known_error": "On alloys and other crystals with few anions or none in our tests, it missed measured formation enthalpies by 0.05 eV per atom and volumes by 1.5% on average. Its competing phases and elements may have used any of our builds. Put on one zero, their energies agreed within 0.13 meV per atom in nine of ten, but about one magnetic run in fifty ended in another state."}, "notes": ["A learned potential took the relaxation's first steps, and DFT finished it. No distortion of lower symmetry was looked for, except any that an order of spins or orbitals brings, so the crystal may be unstable against one.", "The values with spin–orbit coupling rest on a further run, with no atom moved. All the others leave it out.", "The hull is built from a list of measured and predicted phases of these elements, in the same method. Most of those were relaxed by a learned potential and then loosely by DFT, which in a few left the potential's cell as it was.", "In our tests the cohesive energies of 22 transition metals missed by 0.4 eV per atom on average, and a compound carries its elements' errors in proportion.", "The states at the Fermi level are averaged over about 0.1 eV.", "A label such as Ta1 counts that element's sites, in the structure's order.", "The formation energy is relative to bcc Ta and bcc Nb.", "Our list of phases has no other structure of this formula, so none was compared."], "values": {"formation_energy_eV_per_atom": 0.001, "energy_above_hull_meV_per_atom": 8, "cohesive_energy_eV_per_atom": 7.48, "band_gap_eV": 0.0, "states_at_fermi_level_per_eV_per_atom": 1.29, "unenhanced_sommerfeld_coefficient_mJ_per_K2_per_mol_of_atoms": 3.03, "density_g_per_cm3": 14.14, "volume_Å3_per_atom": 18.02, "magnetic_order": "none", "formation_energy_with_spin_orbit_eV_per_atom": -0.002, "band_gap_with_spin_orbit_eV": 0.0, "states_at_fermi_level_with_spin_orbit_per_eV_per_atom": 1.29, "dimensions_of_bonding": 3, "is_polar": true, "nearest_neighbours_Å": {"Nb–Nb": 2.85, "Ta–Nb": 2.85}, "neighbours": {"Ta1, Ta2 and Ta4": "4 Nb (2 at 2.86 and 2 at 3.29 to 3.32 Å) and 10 Ta (6 at 2.86 to 2.87 and 4 at 3.29 to 3.32 Å)", "Ta3 and Ta5": "6 Nb (2 at 2.85 and 4 at 3.29 to 3.32 Å) and 8 Ta (6 at 2.86 to 2.87 and 2 at 3.30 to 3.32 Å)", "Ta6 and Ta7": "5 Nb (3 at 2.86 and 2 at 3.30 to 3.31 Å) and 9 Ta (5 at 2.86 and 4 at 3.29 to 3.31 Å)", "Ta8": "3 Nb (1 at 2.86 and 2 at 2.87 Å) and 11 Ta (5 at 2.86 to 2.87 and 6 at 3.29 to 3.31 Å)", "Nb1": "2 Nb at 2.86 Å and 12 Ta (6 at 2.86 to 2.87 and 6 at 3.29 to 3.32 Å)", "Nb2 and Nb3": "4 Nb (2 at 2.85 and 2 at 3.30 to 3.32 Å) and 10 Ta (6 at 2.86 to 2.87 and 4 at 3.29 to 3.32 Å)", "Nb4": "5 Nb (3 at 2.85 to 2.86 and 2 at 3.29 to 3.30 Å) and 9 Ta (5 at 2.85 to 2.86 and 4 at 3.30 to 3.31 Å)"}, "lowest_mixture_of_other_formulas": [{"formula": "Ta2Nb3", "space_group": "C2/m", "share_of_atoms": 0.521, "formation_energy_eV_per_atom": -0.005, "structure_is_by_analogy": true}, {"formula": "Ta", "space_group": "P-42_1m", "share_of_atoms": 0.479, "formation_energy_eV_per_atom": -0.01, "lies_below_the_elements_reference": true, "structure_is_from": "the Materials Project"}], "energy_above_that_mixture_meV_per_atom": 8}, "structure": {"cell": {"a": 6.616, "b": 6.586, "c": 6.617, "beta": 90.02}, "sites": [["Ta", "1a", 0, 0, 0], ["Ta", "1a", 0.0001, 0, 0.4987], ["Ta", "1a", 0.4987, 0, 0.4986], ["Ta", "1b", 0.0001, 0.5, 0], ["Ta", "1b", 0.4986, 0.5, 0.0001], ["Ta", "2c", 0.2496, 0.2503, 0.749], ["Ta", "2c", 0.7491, 0.2503, 0.2496], ["Ta", "2c", 0.7491, 0.2502, 0.749], ["Nb", "1a", 0.4987, 0, 1.0001], ["Nb", "1b", 0.4986, 0.5, 0.4985], ["Nb", "1b", 1.0002, 0.5, 0.4986], ["Nb", "2c", 0.2498, 0.2504, 0.2497]], "relaxed_in": "r²SCAN", "before_relaxation": {"source": "a guess, made by putting other elements into another crystal's structure, and relaxing or resizing it with learned potentials", "space_group": "Pm", "cell": {"a": 6.633, "b": 6.612, "c": 6.634, "beta": 90.03}, "sites": [["Ta", "1a", 0, 0, 0], ["Ta", "1a", 0.0006, 0, 0.4988], ["Ta", "1a", 0.4989, 0, 0.4988], ["Ta", "1b", 0.0005, 0.5, 0.0005], ["Ta", "1b", 0.4989, 0.5, 0.0004], ["Ta", "2c", 0.25, 0.2502, 0.7493], ["Ta", "2c", 0.7493, 0.2502, 0.25], ["Ta", "2c", 0.7496, 0.25, 0.7495], ["Nb", "1a", 0.5002, 0, 0.999], ["Nb", "1b", 0.4995, 0.5, 0.4993], ["Nb", "1b", 0.9994, 0.5, 0.4999], ["Nb", "2c", 0.2498, 0.2501, 0.2495]]}}, "notes_on_the_results": {"notes": ["The relaxed crystal is itself among the listed phases, one built by analogy with a form of Ta₁₁W₅.", "No lower state came from starting with parallel or opposed spins."]}, "run_times": {"relaxation_and_ground_state": ["The learned potential PET-MAD, first guess at the structure, which DFT may not use (16 atoms): 11 s on 4 vCPUs (AMD EPYC).", "r²SCAN single point, 2 runs (16 atoms): 34 s (108 k-points, light settings) and 37 s (36 k-points, spin-polarised) on 4 vCPUs (AMD EPYC).", "r²SCAN single point, 22 runs (16 atoms): from 16 s to 33 s (both of those: 108 k-points, spin-polarised, light settings) on 16 vCPUs (AMD EPYC), summing to 9.1 min.", "r²SCAN relaxation, 2 runs (16 atoms): 25 s (128 k-points, 5 steps) and 34 s (320 k-points, 4 steps) on 16 vCPUs (AMD EPYC).", "r²SCAN single point with band energies (16 atoms, 150 k-points, bands at 236 k-points): 44 s on 16 vCPUs (AMD EPYC).", "r²SCAN single point with density of states (16 atoms, 54 k-points, 432-point k-mesh for the density of states): 18 s on 16 vCPUs (AMD EPYC).", "r²SCAN+SOC single point with density of states (16 atoms, 54 k-points, 432-point k-mesh for the density of states): 1.9 min on 16 vCPUs (AMD EPYC).", "Together these used 3.5 vCPU-hours."]}}